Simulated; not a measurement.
{"formula": "FeRh2Cu2", "space_group": "R-3m", "property": "plasma frequency and Fermi velocity", "method": {"name": "r²SCAN", "program": "The DFT code and BoltzTraP2 26.3.1", "known_error": "In our tests on 28 metals, its plasma frequencies missed the measured ones by 13% in the median and were mostly too high, most of all in the magnets Fe and FeSn, at 1.7 and 2.6 times the measured."}, "notes": ["BoltzTraP2 interpolated the bands from 1024 irreducible k-points. The sums over the Fermi surface are at 300 K, without spin–orbit coupling. The plasma frequency is Drude's, unscreened. All electrons are taken to have one mean free path λ, which isn't calculated. Correlations that make electrons heavier are left out.", "These are the figures of the magnetic order that is given, and can change much with that order.", "The remaining notes are on the crystal's structure and ground state.", "r²SCAN puts the magnetic metals Cr, Fe and Co too low in energy beside many of their compounds, so one that has been made can seem unstable, most of all where that element is among its competing phases.", "r²SCAN can give a metal moments that are too large, or that the real one lacks, and can choose the wrong order."], "caution": "The crystal's structure or ground state is in some doubt; see the notes after the results.", "values": {"plasma_frequency_eV": 4.78, "rms_fermi_velocity_1e5_m_per_s": 4.39, "resistivity_times_mean_free_path_1e-16_ohm_m2": 11.2, "lowest_plasma_frequency_eV": 4.75, "highest_plasma_frequency_eV": 4.86, "resistivity_times_mean_free_path_along_best_axis_1e-16_ohm_m2": 9.85, "resistivity_times_mean_free_path_along_worst_axis_1e-16_ohm_m2": 11.9, "spin_polarisation_of_current_percent": 42}, "structure": {"cell": {"a": 4.142, "c": 12.9}, "sites": [["Fe", "3a", 0, 0, 0], ["Rh", "6c", 0, 0, 0.3978], ["Cu", "6c", 0, 0, 0.1918]], "relaxed_in": "r²SCAN", "starting_structure": "a calculated one from the Alexandria database"}, "ground_state": {"method": "r²SCAN", "program": "dft", "energy_above_hull_meV_per_atom": 98, "magnetic_order": "ferromagnetic"}, "notes_on_the_results": {"notes": ["The plasma frequency is 4.75 eV in the ab plane and 4.86 along c, with a root mean square of 4.78.", "The resistivity times λ is 11.9 × 10⁻¹⁶ Ω m² in the ab plane and 9.85 along c, with a harmonic mean of 11.2.", "The mean plasma frequency is 4.03 eV for the majority spin and 2.58 eV for the minority spin, which add in squares. In these sums the two spins have 0.17 and 0.41 states per eV and atom, with root-mean-square velocities of 6.85 and 2.82 × 10⁵ m/s. With one relaxation time, the current's spin polarisation is 42%, in favour of the majority spin.", "The remaining notes are on the crystal's structure and ground state.", "The ground state leaves out spin–orbit coupling, which is strong on Rh, and can change or remove the moments, and with them the order and any gap."]}, "run_times": {"this_property": ["r²SCAN single point with band energies, 6 runs (5 atoms, 1,600 k-points, spin-polarised): from 10 s (bands at 366 k-points) to 28 s (bands at 320 k-points) on 16 vCPUs, summing to 88 s.", "BoltzTraP2, band interpolation and Boltzmann transport, 3 runs (5 atoms): from 19 s (9 bands, 146 irreducible k-points) to 23 s (10 bands, 366 irreducible k-points) on 4 vCPUs (AMD EPYC), summing to 64 s.", "Together these used 28 vCPU-minutes."]}}